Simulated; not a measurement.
{"formula": "Sr2Pd6AuSb", "space_group": "C2/m", "property": "electric field gradients and quadrupole couplings", "method": {"name": "r²SCAN", "program": "our DFT code", "known_error": "These runs use's own PAW data, which differ from the ground state's."}, "notes": ["The gradients are for atoms at rest. Vzz is the tensor's principal value of largest size. A coupling is the size of eQVzz/h, for the isotope's tabulated quadrupole moment Q (Stone, IAEA, INDC(NDS)-0833, 2021). A site's number counts its element's sites in the structure's order.", "Spin–orbit coupling is left out, which can move the gradients at and beside Au and Sb. In our tests it moved some heavy elements' by next to nothing, and Bi's in Bi₂Se₃ by over half."], "caution": "Some of these results are doubtful; see the notes after them.", "structure": {"cell": {"a": 12.414, "b": 5.47, "c": 8.866, "beta": 133.33}, "sites": [["Sr", "4i", 0.4702, 0, 0.2027], ["Pd", "4i", 0.1656, 0, 0.4138], ["Pd", "8j", 0.2394, 0.2563, 0.7423], ["Au", "2a", 0, 0, 0], ["Sb", "2c", 0, 0, 0.5]], "relaxed_in": "r²SCAN", "starting_structure": "a calculated one from the Alexandria database"}, "values": {"sites": {"Sr": {"Vzz_1e21_V_per_m2": 1.69, "asymmetry": 0.06, "isotope": "87Sr", "quadrupole_coupling_size_MHz": 12.5, "highest_NQR_line_MHz": 2.08}, "Pd1": {"Vzz_1e21_V_per_m2": 6.16, "asymmetry": 0.9, "isotope": "105Pd", "quadrupole_coupling_size_MHz": 98.4, "highest_NQR_line_MHz": 26.4}, "Pd2": {"Vzz_1e21_V_per_m2": -8.07, "asymmetry": 0.47, "isotope": "105Pd", "quadrupole_coupling_size_MHz": 129, "highest_NQR_line_MHz": 37.1}, "Au": {"Vzz_1e21_V_per_m2": -37.5, "asymmetry": 0.23, "Vzz_axis": "at 35° to its shortest bond (to Pd)", "isotope": "197Au", "quadrupole_coupling_size_MHz": 496, "highest_NQR_line_MHz": 250}, "Sb": {"Vzz_1e21_V_per_m2": -15.1, "asymmetry": 0.29, "isotope": "121Sb", "quadrupole_coupling_size_MHz": 198, "highest_NQR_line_MHz": 58.4}}}, "ground_state": {"method": "r²SCAN", "program": "our DFT code", "energy_above_hull_meV_per_atom": 87, "magnetic_order": "none"}, "notes_on_the_results": {"notes": ["By Löwdin's projections in our DFT code, Au's d orbitals hold 9.67 electrons, and dxy + dx²−y² − (dxz + dyz)/2 − dz² is +0.06, with z along the axis of Vzz. These counts move charge from anions to cations, so they compare only between sites with like neighbours, and to about 0.03 electron. A positive imbalance makes Vzz more positive, but uneven p orbitals, which aren't counted, often outweigh it.", "The gradient at Pd1 and Pd2 is what is left of large parts that cancel. In our repeats of gradients over 0.3 × 10²¹ V/m² that passed our other checks, our DFT code's and VASP's sizes differed by over a quarter at 3 of 36 sites of Pd.", "The gradient at Au is less sure than the known error says. Those of linear gold(I) were 11 to 38% too small, and those of square-planar gold(III) up to 1.9 mm/s off, most of all where the measured one is near zero.", "At Sr, Pd1, Pd2 and Sb, a coarser mesh of k-points may change the gradient by up to a quarter, or by 0.04 × 10²¹ V/m² where it is small.", "Where the asymmetry is near 1, Vzz's sign and axis say little."]}, "run_times": {"this_property": ["Our DFT code, r²SCAN single point with electric field gradients (10 atoms, 2,025 k-points): 1.8 min on 16 vCPUs (Intel Xeon).", "Our DFT code, r²SCAN single point with electric field gradients on a coarser k-mesh as a check (10 atoms, 864 k-points): 3.0 min on 4 vCPUs (Intel Xeon).", "Our DFT code, r²SCAN single point (10 atoms, 384 k-points): 20 s on 16 vCPUs (AMD EPYC).", "Together these used 46 vCPU-minutes."]}}